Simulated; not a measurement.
{"material": "PdTe on Si(110)", "family": "metallic compounds on silicon and germanium", "design": {"semiconductor": "Si", "face": "(110)", "contact": "PdTe"}, "name": "PdTe on Si(110)", "semiconductor": "Si", "semiconductor_face": "(110)", "contact": "PdTe", "contact_structure": "relaxed from COD 1538227", "contact_space_group": "P6_3/mmc", "spin": "none, so any magnetic order is left out", "terminating_element": null, "segregated_element": null, "method": "Periodic cells of alternating semiconductor and contact, each with two interfaces and its own orientation of the contact, which takes the strain. The learned potential PET-MAD chose each cell's endings and arrangement. Our DFT code then relaxed all but the semiconductor's middle in r²SCAN (PAW, 480 eV). A barrier joins r²SCAN's Fermi level to the bulk's HSE06 band edges through the electrostatic potential in that middle, with spin–orbit coupling in the valence edge. It and the interface energy are means of the cell's two interfaces. The interface energy is against the bulk semiconductor and the strained contact, whose strain energy is the learned potential's, at the chemical potentials given, which are in the middle of any range that is left free, and against the pure element for any added atoms. That with no reservoir has each cell at the potentials that favour it least, of those that the two crystals allow. A relaxation has settled once its forces are under 0.12 eV/Å and the next step promises under 0.03 eV, or once they are under 0.35 eV/Å and two steps have gained under 0.03 eV.", "check_against_measurements": {"summary": "This method failed its comparison with measurements on such contacts. Against published barriers of 12 compound contacts on Si and Ge, half of them sputtered nitrides and most with one reading, it was 0.30 eV off (root mean square). The difference between two contacts was 0.36 eV off, which is worse than the 0.26 eV of predicting none, and had the right sign in only 7 of 18 pairs that differ by 0.2 eV or more. Three of the nitrides, including the worst miss, had an amorphous layer at the interface, which the calculation lacks, but it fails without them too. SiGe and interface energies are unchecked. So these values are this method's, and aren't known to be a real contact's.", "properties": {}}, "notes": ["every interface is clean and at 0 K; the search lets the outer 3 to 4 Å of each crystal mix, which for a reactive metal can take up most or all of the contact, as that may be only 11 Å thick", "the search is short and can miss the lowest arrangement, and the barriers have no image lowering or band bending", "the k-mesh is shifted to leave out the zone's centre, so states at a band's very edge aren't sampled; a negative barrier means that the Fermi level lies in the band, and its size is rough", "VASP supplied the band edges' small steps from the k-mesh to the true extrema, and the spin–orbit shift"], "caution": "Some of these results are doubtful; see the notes after them.", "electron_barrier_eV": 0.57, "hole_barrier_eV": 0.55, "hse06_band_gap_eV": 1.12, "interface_energy_J_per_m2": 0.59, "interface_energy_with_no_reservoir_J_per_m2": 0.67, "values_are": "means over the cells", "cells_without_a_result": 0, "barrier_standard_error_eV": 0.1, "barrier_standard_error_is": "from the 0.14 eV by which such a contact's cells usually scatter", "chemical_potentials_against_the_elements_eV": {"Si": 0.0, "Pd": -0.36, "Te": -0.36}, "cells": [{"contact_face": "(0001)", "contact_strains_percent": [6.2, 4.0], "area_angstrom2": 83.7, "formula": "Pd32Si99Te28", "electron_barrier_eV": 0.55, "hole_barrier_eV": 0.57, "interface_energy_J_per_m2": 0.4, "k_mesh": [4, 4, 1], "largest_force_eV_per_angstrom": 0.071, "relaxation_settled": true, "thickest_mixed_layer_angstrom": 0.4, "contact_atoms": 60, "contact_atoms_over_3.6_angstrom_from_the_semiconductors": 39, "structure_from_the_learned_potential": {"lattice_angstrom": [[-7.693, 0.0, 0.0], [-3.846, -10.879, 0.0], [-3.171, 1.893, 40.028]], "species": ["Te", "Te", "Te", "Te", "Te", "Pd", "Pd", "Pd", "Te", "Te", "Te", "Pd", "Pd", "Pd", "Si", "Si", "Si", "Si", "Si", "Si", "Si", "Si", "Si", "Si", "Si", "Si", "Si", "Si", "Si", "Si", "Si", "Si", "Si", "Si", "Si", "Si", "Si", "Si", "Si", "Si", "Si", "Si", "Si", "Si", "Si", "Si", "Si", "Si", "Si", "Si", "Si", "Si", "Si", "Si", "Si", "Si", "Si", "Si", "Si", "Si", "Si", "Si", "Si", "Si", "Si", "Si", "Si", "Si", "Si", "Si", "Si", "Si", "Si", "Si", "Si", "Si", "Si", "Si", "Si", "Si", "Si", "Si", "Si", "Si", "Si", "Si", "Si", "Si", "Si", "Si", "Si", "Si", "Si", "Si", "Si", "Si", "Si", "Si", "Si", "Si", "Si", "Si", "Si", "Si", "Si", "Si", "Si", "Si", "Si", "Si", "Pd", "Si", "Pd", "Si", "Pd", "Si", "Pd", "Pd", "Pd", "Pd", "Te", "Te", "Pd", "Te", "Te", "Te", "Pd", "Pd", "Pd", "Te", "Te", "Te", "Te", "Te", "Pd", "Pd", "Pd", "Pd", "Pd", "Te", "Te", "Te", "Te", "Te", "Pd", "Pd", "Pd", "Pd", "Pd", "Te", "Te", "Te", "Te", "Te", "Pd", "Pd", "Pd", "Pd", "Pd"], "cartesian_positions_angstrom": [[-8.628, -3.239, -16.105], [-4.491, -1.211, -15.855], [-8.672, -7.8, -15.658], [-4.951, -6.019, -15.617], [-4.709, -9.971, -15.866], [-7.8, -5.859, -13.965], [-0.753, -2.349, -13.62], [-3.515, -2.507, -13.72], [-6.084, -3.641, -13.558], [-9.59, -9.718, -13.383], [-2.465, -4.952, -13.182], [-7.109, -10.606, -13.235], [-5.501, -6.997, -13.081], [-4.422, -10.385, -13.224], [-5.904, -8.976, -11.947], [-7.534, -6.83, -11.791], [-1.978, -2.726, -11.541], [-3.691, -6.701, -11.641], [-7.789, -1.16, -11.572], [-3.811, -1.248, -11.536], [-9.502, -8.099, -11.441], [-5.826, -2.448, -11.336], [-7.626, -5.481, -9.778], [-1.872, -4.109, -9.64], [-3.827, -5.427, -9.654], [-5.753, -4.05, -9.607], [-5.794, -9.484, -9.632], [-9.627, -9.528, -9.571], [-3.904, -10.851, -9.548], [-3.837, 0.017, -9.547], [-1.894, -2.746, -7.701], [-7.695, -6.765, -7.765], [-3.848, -6.776, -7.713], [-5.764, -2.732, -7.66], [-5.78, -8.116, -7.723], [-7.682, -1.367, -7.662], [-9.617, -8.136, -7.684], [-3.828, -1.394, -7.673], [-9.606, -9.512, -5.769], [-5.77, -9.503, -5.795], [-5.771, -4.092, -5.753], [-1.917, -4.087, -5.768], [-7.693, -5.448, -5.792], [-3.845, -5.439, -5.77], [-3.838, -0.001, -5.77], [0.002, 0.014, -5.762], [-7.693, -6.8, -3.846], [-3.846, -6.8, -3.846], [-3.846, -1.36, -3.846], [-7.693, -1.36, -3.846], [-5.77, -2.72, -3.846], [-1.923, -2.72, -3.846], [-5.77, -8.159, -3.846], [-9.616, -8.159, -3.846], [-5.77, -4.08, -1.923], [-1.923, -4.08, -1.923], [-5.77, -9.519, -1.923], [-9.616, -9.519, -1.923], [-3.846, 0.0, -1.923], [0.0, 0.0, -1.923], [-3.846, -5.44, -1.923], [-7.693, -5.44, -1.923], [-3.846, -1.36, 0.0], [-7.693, -1.36, 0.0], [-3.846, -6.8, 0.0], [-7.693, -6.8, 0.0], [-5.77, -8.159, 0.0], [-9.616, -8.159, 0.0], [-1.923, -2.72, 0.0], [-5.77, -2.72, 0.0], [-5.77, -9.519, 1.923], [-9.616, -9.519, 1.923], [-1.923, -4.08, 1.923], [-5.77, -4.08, 1.923], [-3.846, -5.44, 1.923], [-7.693, -5.44, 1.923], [0.0, 0.0, 1.923], [-3.846, 0.0, 1.923], [-3.846, -6.8, 3.846], [-7.693, -6.8, 3.846], [-7.693, -1.36, 3.846], [-3.846, -1.36, 3.846], [-1.923, -2.72, 3.846], [-5.77, -2.72, 3.846], [-9.616, -8.159, 3.846], [-5.77, -8.159, 3.846], [-1.946, -4.114, 5.727], [-5.75, -4.11, 5.74], [-9.599, -9.495, 5.808], [-5.795, -9.497, 5.81], [-0.005, 0.057, 5.749], [-3.852, 0.001, 5.802], [-7.694, -5.411, 5.731], [-3.85, -5.497, 5.778], [-7.697, -1.395, 7.568], [-1.93, -2.736, 7.606], [-5.781, -2.74, 7.624], [-3.851, -6.844, 7.726], [-7.684, -6.709, 7.668], [-3.856, -1.396, 7.709], [-5.828, -8.146, 7.766], [-9.565, -8.142, 7.76], [-3.863, -5.314, 9.496], [-1.897, -3.997, 9.582], [-7.682, -5.351, 9.63], [-5.771, -3.889, 9.689], [-6.497, -9.102, 9.837], [-7.576, -0.772, 9.794], [-8.998, -9.132, 9.836], [-3.846, -0.628, 9.951], [-1.728, -0.035, 11.072], [-7.831, -7.275, 11.124], [-7.592, -2.684, 11.144], [-2.405, -2.361, 11.222], [-5.822, -0.088, 11.15], [-3.982, -6.628, 11.404], [-4.741, -2.67, 11.516], [-6.353, -5.39, 11.738], [-9.938, -8.184, 11.851], [-5.728, -8.183, 11.929], [-3.967, -9.995, 13.109], [-4.08, -4.82, 13.204], [-1.865, -1.604, 13.428], [-4.476, -0.771, 13.505], [-7.879, -3.722, 13.649], [-7.926, -7.756, 13.807], [-6.441, -9.889, 14.558], [-6.243, -5.722, 14.669], [-6.786, -1.528, 14.853], [-9.681, -5.657, 16.279], [-5.651, -3.551, 16.349], [-1.801, -1.304, 16.196], [-9.694, -10.16, 16.3], [-5.582, -7.872, 16.242], [-10.851, -7.844, 17.453], [-7.203, -5.628, 17.36], [-3.115, -3.513, 17.495], [-7.078, -1.32, 17.623], [-7.18, -10.079, 17.318], [-4.117, -5.623, 18.96], [-8.106, -3.518, 18.895], [-4.162, -1.295, 18.963], [-4.15, -9.961, 18.964], [-8.14, -7.808, 18.711], [-10.46, -7.757, 20.227], [-6.619, -5.579, 20.16], [-2.771, -3.417, 20.336], [-6.598, -1.075, 20.322], [-6.68, -9.784, 20.065], [-9.232, -5.728, 21.692], [-5.405, -3.669, 21.756], [-1.346, -1.389, 21.685], [-9.098, -9.859, 21.421], [-5.328, -7.904, 21.588], [-10.368, -7.97, 23.062], [-6.637, -5.908, 23.028], [-2.864, -3.772, 23.144], [-6.667, -1.588, 23.075], [-6.54, -10.142, 22.889]]}, "structure_relaxed_in_r2scan": {"lattice_angstrom": [[-7.693, 0.0, 0.0], [-3.846, -10.879, 0.0], [-3.122, 1.953, 39.996]], "species": ["Te", "Te", "Te", "Te", "Te", "Pd", "Pd", "Pd", "Te", "Te", "Te", "Pd", "Pd", "Pd", "Si", "Si", "Si", "Si", "Si", "Si", "Si", "Si", "Si", "Si", "Si", "Si", "Si", "Si", "Si", "Si", "Si", "Si", "Si", "Si", "Si", "Si", "Si", "Si", "Si", "Si", "Si", "Si", "Si", "Si", "Si", "Si", "Si", "Si", "Si", "Si", "Si", "Si", "Si", "Si", "Si", "Si", "Si", "Si", "Si", "Si", "Si", "Si", "Si", "Si", "Si", "Si", "Si", "Si", "Si", "Si", "Si", "Si", "Si", "Si", "Si", "Si", "Si", "Si", "Si", "Si", "Si", "Si", "Si", "Si", "Si", "Si", "Si", "Si", "Si", "Si", "Si", "Si", "Si", "Si", "Si", "Si", "Si", "Si", "Si", "Si", "Si", "Si", "Si", "Si", "Si", "Si", "Si", "Si", "Si", "Si", "Pd", "Si", "Pd", "Si", "Pd", "Si", "Pd", "Pd", "Pd", "Pd", "Te", "Te", "Pd", "Te", "Te", "Te", "Pd", "Pd", "Pd", "Te", "Te", "Te", "Te", "Te", "Pd", "Pd", "Pd", "Pd", "Pd", "Te", "Te", "Te", "Te", "Te", "Pd", "Pd", "Pd", "Pd", "Pd", "Te", "Te", "Te", "Te", "Te", "Pd", "Pd", "Pd", "Pd", "Pd"], "cartesian_positions_angstrom": [[-8.542, -3.282, -16.073], [-4.399, -1.227, -15.849], [-8.588, -7.778, -15.726], [-4.88, -6.159, -15.577], [-4.607, -10.014, -15.882], [-7.839, -5.809, -14.008], [-0.693, -2.54, -13.548], [-3.488, -2.517, -13.712], [-5.978, -3.772, -13.526], [-9.549, -9.733, -13.331], [-2.493, -4.971, -13.173], [-7.054, -10.617, -13.33], [-5.64, -6.98, -12.977], [-4.34, -10.546, -13.268], [-5.779, -9.063, -12.04], [-7.683, -6.713, -11.803], [-1.986, -2.723, -11.518], [-3.749, -6.719, -11.633], [-7.756, -1.21, -11.537], [-3.791, -1.218, -11.583], [-9.559, -8.097, -11.398], [-5.78, -2.465, -11.346], [-7.666, -5.443, -9.76], [-1.911, -4.103, -9.622], [-3.851, -5.437, -9.643], [-5.762, -4.047, -9.602], [-5.791, -9.479, -9.667], [-9.635, -9.54, -9.558], [-3.916, -10.864, -9.54], [-3.837, 0.019, -9.578], [-1.918, -2.738, -7.693], [-7.701, -6.764, -7.769], [-3.857, -6.778, -7.707], [-5.77, -2.725, -7.663], [-5.784, -8.12, -7.746], [-7.697, -1.373, -7.657], [-9.623, -8.136, -7.68], [-3.841, -1.379, -7.687], [-9.613, -9.511, -5.768], [-5.775, -9.496, -5.803], [-5.775, -4.089, -5.755], [-1.926, -4.086, -5.766], [-7.698, -5.449, -5.795], [-3.85, -5.441, -5.769], [-3.841, 0.003, -5.774], [-0.006, 0.015, -5.761], [-7.693, -6.8, -3.846], [-3.846, -6.8, -3.846], [-3.846, -1.36, -3.846], [-7.693, -1.36, -3.846], [-5.77, -2.72, -3.846], [-1.923, -2.72, -3.846], [-5.77, -8.159, -3.846], [-9.616, -8.159, -3.846], [-5.77, -4.08, -1.923], [-1.923, -4.08, -1.923], [-5.77, -9.519, -1.923], [-9.616, -9.519, -1.923], [-3.846, 0.0, -1.923], [0.0, 0.0, -1.923], [-3.846, -5.44, -1.923], [-7.693, -5.44, -1.923], [-3.846, -1.36, 0.0], [-7.693, -1.36, 0.0], [-3.846, -6.8, 0.0], [-7.693, -6.8, 0.0], [-5.77, -8.159, 0.0], [-9.616, -8.159, 0.0], [-1.923, -2.72, 0.0], [-5.77, -2.72, 0.0], [-5.77, -9.519, 1.923], [-9.616, -9.519, 1.923], [-1.923, -4.08, 1.923], [-5.77, -4.08, 1.923], [-3.846, -5.44, 1.923], [-7.693, -5.44, 1.923], [0.0, 0.0, 1.923], [-3.846, 0.0, 1.923], [-3.846, -6.8, 3.846], [-7.693, -6.8, 3.846], [-7.693, -1.36, 3.846], [-3.846, -1.36, 3.846], [-1.923, -2.72, 3.846], [-5.77, -2.72, 3.846], [-9.616, -8.159, 3.846], [-5.77, -8.159, 3.846], [-1.945, -4.108, 5.744], [-5.745, -4.106, 5.751], [-9.588, -9.504, 5.797], [-5.792, -9.506, 5.802], [0.001, 0.055, 5.744], [-3.846, -0.011, 5.797], [-7.69, -5.409, 5.738], [-3.847, -5.504, 5.789], [-7.693, -1.395, 7.56], [-1.93, -2.743, 7.643], [-5.78, -2.755, 7.663], [-3.846, -6.865, 7.734], [-7.672, -6.726, 7.664], [-3.859, -1.392, 7.712], [-5.826, -8.17, 7.759], [-9.551, -8.156, 7.74], [-3.883, -5.348, 9.509], [-1.915, -4.056, 9.596], [-7.686, -5.382, 9.635], [-5.776, -3.912, 9.72], [-6.506, -9.116, 9.843], [-7.54, -0.752, 9.78], [-8.971, -9.151, 9.817], [-3.826, -0.626, 9.95], [-1.7, -0.054, 11.062], [-7.858, -7.291, 11.138], [-7.509, -2.598, 11.213], [-2.298, -2.389, 11.226], [-5.83, -0.079, 11.177], [-4.019, -6.641, 11.432], [-4.643, -2.639, 11.461], [-6.468, -5.329, 11.799], [-9.977, -8.22, 11.826], [-5.75, -8.182, 11.947], [-3.99, -10.005, 13.17], [-4.118, -4.786, 13.162], [-1.922, -1.526, 13.448], [-4.501, -0.735, 13.5], [-7.998, -3.698, 13.684], [-7.975, -7.653, 13.806], [-6.518, -9.773, 14.528], [-6.3, -5.636, 14.708], [-6.815, -1.451, 14.776], [-9.736, -5.65, 16.333], [-5.745, -3.497, 16.331], [-1.93, -1.317, 16.186], [-9.728, -10.155, 16.338], [-5.627, -7.815, 16.213], [-10.934, -7.858, 17.433], [-7.231, -5.572, 17.395], [-3.257, -3.491, 17.468], [-7.299, -1.275, 17.523], [-7.205, -10.139, 17.321], [-4.16, -5.675, 18.919], [-8.015, -3.484, 19.021], [-4.068, -1.336, 19.018], [-4.201, -9.964, 18.965], [-8.163, -7.793, 18.717], [-10.49, -7.747, 20.243], [-6.637, -5.691, 20.161], [-2.744, -3.433, 20.294], [-6.606, -1.214, 20.177], [-6.738, -9.776, 20.072], [-9.186, -5.733, 21.646], [-5.318, -3.659, 21.705], [-1.274, -1.499, 21.791], [-9.137, -9.913, 21.402], [-5.331, -7.915, 21.524], [-10.193, -7.929, 23.092], [-6.474, -5.909, 23.031], [-2.704, -3.708, 23.11], [-6.458, -1.493, 22.966], [-6.43, -10.151, 22.879]]}}, {"contact_face": "(10-11)", "contact_strains_percent": [-1.7, -6.3], "area_angstrom2": 104.6, "formula": "Pd39Si130Te40", "electron_barrier_eV": 0.59, "hole_barrier_eV": 0.53, "interface_energy_J_per_m2": 0.78, "depth_of_the_deepest_atom_whose_bonding_differs_from_the_bulks_angstrom": 3.8, "k_mesh": [4, 2, 1], "largest_force_eV_per_angstrom": 0.094, "relaxation_settled": true, "thickest_mixed_layer_angstrom": 4.2, "contact_atoms": 79, "contact_atoms_over_3.6_angstrom_from_the_semiconductors": 49, "structure_from_the_learned_potential": {"lattice_angstrom": [[3.846, 5.44, 0.0], [-11.539, 10.879, 0.0], [-1.689, -0.019, 42.204]], "species": ["Te", "Te", "Te", "Te", "Te", "Te", "Pd", "Pd", "Si", "Te", "Te", "Pd", "Te", "Te", "Te", "Pd", "Te", "Pd", "Pd", "Pd", "Si", "Pd", "Si", "Si", "Pd", "Si", "Si", "Si", "Si", "Si", "Si", "Pd", "Si", "Si", "Si", "Si", "Si", "Si", "Si", "Si", "Si", "Si", "Si", "Si", "Si", "Si", "Si", "Si", "Si", "Si", "Si", "Si", "Si", "Si", "Si", "Si", "Si", "Si", "Si", "Si", "Si", "Si", "Si", "Si", "Si", "Si", "Si", "Si", "Si", "Si", "Si", "Si", "Si", "Si", "Si", "Si", "Si", "Si", "Si", "Si", "Si", "Si", "Si", "Si", "Si", "Si", "Si", "Si", "Si", "Si", "Si", "Si", "Si", "Si", "Si", "Si", "Si", "Si", "Si", "Si", "Si", "Si", "Si", "Si", "Si", "Si", "Si", "Si", "Si", "Si", "Si", "Si", "Si", "Si", "Si", "Si", "Si", "Si", "Si", "Si", "Si", "Si", "Si", "Si", "Si", "Si", "Si", "Si", "Si", "Si", "Si", "Si", "Si", "Si", "Si", "Si", "Si", "Si", "Si", "Si", "Si", "Si", "Si", "Si", "Si", "Si", "Si", "Si", "Si", "Si", "Si", "Si", "Pd", "Pd", "Pd", "Te", "Te", "Te", "Te", "Pd", "Pd", "Te", "Te", "Te", "Te", "Pd", "Pd", "Pd", "Pd", "Pd", "Pd", "Pd", "Pd", "Te", "Te", "Te", "Te", "Te", "Te", "Te", "Te", "Pd", "Pd", "Pd", "Pd", "Te", "Te", "Te", "Te", "Pd", "Pd", "Pd", "Pd", "Te", "Te", "Te", "Te", "Pd", "Pd", "Pd", "Pd", "Te", "Te", "Te", "Te", "Pd", "Pd", "Pd", "Pd"], "cartesian_positions_angstrom": [[-9.542, 8.655, -20.962], [-4.753, 8.746, -18.675], [2.635, 5.652, -17.303], [-1.236, 7.249, -16.895], [-8.569, 9.936, -16.928], [-4.853, 9.006, -15.746], [-5.381, 13.48, -15.154], [-0.233, 2.265, -15.441], [-1.983, 8.694, -14.344], [-7.694, 14.693, -14.868], [-2.307, 3.752, -14.83], [-1.756, 6.297, -14.262], [-9.7, 12.493, -13.804], [0.713, 5.391, -13.633], [-5.913, 5.979, -13.234], [-3.99, 7.8, -13.349], [-5.927, 11.672, -13.23], [-9.599, 9.91, -13.03], [-0.559, 0.521, -13.157], [0.029, 8.003, -12.95], [-2.098, 7.268, -11.989], [-4.105, 10.187, -11.939], [-1.619, 2.295, -11.793], [-7.691, 9.508, -11.631], [-2.474, 4.789, -11.802], [-1.006, 9.673, -11.608], [-5.589, 8.401, -11.55], [-7.702, 15.112, -11.536], [-5.807, 13.531, -11.481], [0.021, 4.054, -11.527], [-9.554, 13.659, -11.492], [-2.732, 8.769, -10.16], [-3.815, 11.031, -9.717], [-1.945, 6.533, -9.656], [-7.682, 10.824, -9.649], [-5.717, 6.964, -9.641], [-3.962, 5.347, -9.654], [-9.582, 12.209, -9.625], [1.968, 6.82, -9.636], [0.086, 5.398, -9.597], [-11.528, 10.884, -9.54], [-5.807, 12.249, -9.525], [-3.834, 9.601, -7.761], [-1.954, 8.137, -7.754], [-7.692, 9.521, -7.682], [-9.589, 13.589, -7.706], [-1.911, 2.734, -7.713], [0.031, 4.065, -7.668], [-5.742, 8.221, -7.666], [-3.878, 4.027, -7.714], [-5.77, 13.612, -7.634], [-7.675, 14.96, -7.64], [-5.767, 12.224, -5.75], [-1.947, 6.786, -5.794], [-5.742, 6.816, -5.771], [-9.607, 12.246, -5.774], [1.928, 6.817, -5.777], [-7.693, 10.878, -5.763], [-3.854, 5.418, -5.789], [-3.816, 10.903, -5.774], [-11.539, 10.902, -5.753], [0.0, 5.457, -5.768], [-7.693, 9.519, -3.846], [-3.846, 4.08, -3.846], [-3.846, 9.519, -3.846], [-7.693, 14.959, -3.846], [0.0, 4.08, -3.846], [-5.77, 13.599, -3.846], [-1.923, 8.159, -3.846], [-5.77, 8.159, -3.846], [-9.616, 13.599, -3.846], [-1.923, 2.72, -3.846], [-5.77, 12.239, -1.923], [-1.923, 6.8, -1.923], [-5.77, 6.8, -1.923], [-9.616, 12.239, -1.923], [1.923, 6.8, -1.923], [-7.693, 10.879, -1.923], [-3.846, 5.44, -1.923], [-3.846, 10.879, -1.923], [-11.539, 10.879, -1.923], [0.0, 5.44, -1.923], [-7.693, 9.519, 0.0], [-3.846, 4.08, 0.0], [-3.846, 9.519, 0.0], [-7.693, 14.959, 0.0], [0.0, 4.08, 0.0], [-5.77, 13.599, 0.0], [-1.923, 8.159, 0.0], [-5.77, 8.159, 0.0], [-9.616, 13.599, 0.0], [-1.923, 2.72, 0.0], [-5.77, 12.239, 1.923], [-1.923, 6.8, 1.923], [-5.77, 6.8, 1.923], [-9.616, 12.239, 1.923], [1.923, 6.8, 1.923], [-7.693, 10.879, 1.923], [-3.846, 5.44, 1.923], [-3.846, 10.879, 1.923], [-11.539, 10.879, 1.923], [0.0, 5.44, 1.923], [-7.693, 9.519, 3.846], [-3.846, 4.08, 3.846], [-3.846, 9.519, 3.846], [-7.693, 14.959, 3.846], [0.0, 4.08, 3.846], [-5.77, 13.599, 3.846], [-1.923, 8.159, 3.846], [-5.77, 8.159, 3.846], [-9.616, 13.599, 3.846], [-1.923, 2.72, 3.846], [-5.78, 12.232, 5.758], [-1.922, 6.791, 5.758], [-5.771, 6.805, 5.781], [-9.63, 12.238, 5.757], [1.93, 6.791, 5.765], [-7.708, 10.88, 5.78], [-3.849, 5.443, 5.765], [-3.846, 10.881, 5.774], [-11.543, 10.871, 5.784], [-0.0, 5.436, 5.782], [-5.802, 13.607, 7.664], [1.903, 2.714, 7.672], [-3.829, 4.073, 7.676], [-7.717, 9.5, 7.701], [-1.904, 8.152, 7.676], [-3.841, 9.507, 7.694], [-5.782, 8.163, 7.717], [-1.916, 2.7, 7.693], [-7.721, 14.964, 7.726], [-0.004, 4.077, 7.718], [-5.813, 12.221, 9.537], [-9.657, 12.235, 9.581], [-3.827, 5.474, 9.573], [-7.733, 10.871, 9.617], [-3.887, 10.901, 9.594], [-1.876, 6.778, 9.592], [-5.776, 6.802, 9.641], [1.919, 6.78, 9.627], [3.836, 5.394, 9.711], [0.021, 5.386, 9.7], [-1.916, 8.308, 11.368], [1.899, 2.71, 11.501], [-3.909, 9.516, 11.488], [-1.966, 2.826, 11.456], [-5.935, 13.274, 11.608], [-3.886, 4.243, 11.564], [-7.667, 14.87, 11.659], [-0.024, 4.106, 11.729], [-5.579, 7.809, 11.784], [-7.63, 10.088, 11.85], [-7.79, 8.026, 12.884], [-4.446, 6.069, 13.066], [-6.456, 11.643, 13.254], [-9.268, 11.651, 13.243], [-3.196, 10.923, 13.558], [1.941, 6.644, 13.504], [-2.148, 7.447, 13.734], [-7.722, 15.746, 13.837], [-0.389, 5.377, 13.726], [-6.228, 9.324, 14.782], [-2.83, 4.48, 14.475], [-6.225, 13.772, 14.834], [1.095, 3.588, 14.996], [0.499, 7.554, 15.54], [-0.159, 1.443, 15.919], [-3.74, 9.355, 15.69], [-7.515, 11.23, 16.038], [-3.102, 5.007, 17.11], [0.752, 3.766, 17.711], [-6.728, 6.717, 18.172], [-6.797, 13.445, 17.597], [3.257, 4.829, 17.531], [-4.267, 7.367, 17.386], [-8.199, 9.154, 17.775], [-0.626, 6.105, 17.432], [-1.796, 2.762, 17.738], [-9.33, 12.334, 17.712], [-1.807, 9.727, 17.545], [-5.316, 11.17, 17.829], [-2.192, 7.458, 19.188], [1.323, 6.276, 19.448], [-6.135, 9.197, 19.466], [-10.218, 10.408, 19.45], [-2.999, 5.516, 21.088], [0.596, 3.905, 20.461], [-6.674, 6.918, 20.911], [-5.57, 11.641, 21.498], [-1.674, 10.075, 21.582], [-1.772, 3.208, 21.442], [-4.156, 9.997, 23.124], [-9.616, 12.682, 21.565], [-0.394, 7.66, 21.382], [-0.579, 0.836, 21.366], [-3.866, 8.705, 20.826], [-8.431, 10.328, 21.48], [-4.473, 6.978, 22.913], [-1.154, 5.808, 23.122], [-5.582, 13.77, 23.205], [-9.014, 15.249, 23.029], [-1.764, 10.339, 24.376], [-1.772, 3.371, 24.21], [-5.444, 12.126, 25.365], [-9.456, 12.936, 24.322], [-4.017, 9.74, 25.823], [-0.412, 8.041, 24.839], [-7.887, 11.103, 25.525], [-0.366, 1.13, 24.61]]}, "structure_relaxed_in_r2scan": {"lattice_angstrom": [[3.846, 5.44, 0.0], [-11.539, 10.879, 0.0], [-1.704, -0.006, 42.238]], "species": ["Te", "Te", "Te", "Te", "Te", "Te", "Pd", "Pd", "Si", "Te", "Te", "Pd", "Te", "Te", "Te", "Pd", "Te", "Pd", "Pd", "Pd", "Si", "Pd", "Si", "Si", "Pd", "Si", "Si", "Si", "Si", "Si", "Si", "Pd", "Si", "Si", "Si", "Si", "Si", "Si", "Si", "Si", "Si", "Si", "Si", "Si", "Si", "Si", "Si", "Si", "Si", "Si", "Si", "Si", "Si", "Si", "Si", "Si", "Si", "Si", "Si", "Si", "Si", "Si", "Si", "Si", "Si", "Si", "Si", "Si", "Si", "Si", "Si", "Si", "Si", "Si", "Si", "Si", "Si", "Si", "Si", "Si", "Si", "Si", "Si", "Si", "Si", "Si", "Si", "Si", "Si", "Si", "Si", "Si", "Si", "Si", "Si", "Si", "Si", "Si", "Si", "Si", "Si", "Si", "Si", "Si", "Si", "Si", "Si", "Si", "Si", "Si", "Si", "Si", "Si", "Si", "Si", "Si", "Si", "Si", "Si", "Si", "Si", "Si", "Si", "Si", "Si", "Si", "Si", "Si", "Si", "Si", "Si", "Si", "Si", "Si", "Si", "Si", "Si", "Si", "Si", "Si", "Si", "Si", "Si", "Si", "Si", "Si", "Si", "Si", "Si", "Si", "Si", "Si", "Pd", "Pd", "Pd", "Te", "Te", "Te", "Te", "Pd", "Pd", "Te", "Te", "Te", "Te", "Pd", "Pd", "Pd", "Pd", "Pd", "Pd", "Pd", "Pd", "Te", "Te", "Te", "Te", "Te", "Te", "Te", "Te", "Pd", "Pd", "Pd", "Pd", "Te", "Te", "Te", "Te", "Pd", "Pd", "Pd", "Pd", "Te", "Te", "Te", "Te", "Pd", "Pd", "Pd", "Pd", "Te", "Te", "Te", "Te", "Pd", "Pd", "Pd", "Pd"], "cartesian_positions_angstrom": [[-9.387, 8.522, -20.972], [-4.72, 8.254, -18.591], [2.594, 5.614, -17.438], [-1.198, 7.214, -16.956], [-8.584, 9.954, -16.854], [-4.841, 8.992, -15.757], [-5.42, 13.434, -15.126], [-0.236, 2.186, -15.55], [-2.036, 8.732, -14.31], [-7.719, 14.664, -14.87], [-2.294, 3.727, -14.872], [-1.761, 6.309, -14.316], [-9.773, 12.484, -13.786], [0.681, 5.386, -13.623], [-5.877, 5.855, -13.328], [-4.0, 7.744, -13.331], [-5.945, 11.6, -13.153], [-9.556, 9.91, -13.034], [-0.602, 0.544, -13.189], [0.03, 7.952, -13.0], [-2.082, 7.245, -11.995], [-4.036, 10.175, -11.927], [-1.61, 2.278, -11.802], [-7.663, 9.531, -11.596], [-2.464, 4.757, -11.744], [-0.978, 9.639, -11.628], [-5.55, 8.442, -11.527], [-7.713, 15.116, -11.564], [-5.834, 13.553, -11.478], [0.018, 4.051, -11.514], [-9.564, 13.663, -11.484], [-2.682, 8.759, -10.151], [-3.83, 11.026, -9.694], [-1.963, 6.52, -9.645], [-7.665, 10.869, -9.635], [-5.737, 6.963, -9.652], [-3.988, 5.336, -9.644], [-9.583, 12.222, -9.621], [1.972, 6.818, -9.635], [0.084, 5.413, -9.604], [-11.516, 10.882, -9.558], [-5.783, 12.288, -9.501], [-3.836, 9.606, -7.742], [-1.972, 8.121, -7.734], [-7.679, 9.542, -7.685], [-9.594, 13.589, -7.694], [-1.929, 2.739, -7.72], [0.02, 4.066, -7.684], [-5.738, 8.227, -7.679], [-3.903, 4.024, -7.698], [-5.765, 13.642, -7.618], [-7.688, 14.972, -7.646], [-5.755, 12.234, -5.748], [-1.953, 6.781, -5.787], [-5.749, 6.826, -5.779], [-9.613, 12.242, -5.766], [1.914, 6.819, -5.784], [-7.688, 10.89, -5.761], [-3.867, 5.415, -5.786], [-3.815, 10.9, -5.768], [-11.55, 10.899, -5.749], [-0.005, 5.444, -5.776], [-7.693, 9.519, -3.846], [-3.846, 4.08, -3.846], [-3.846, 9.519, -3.846], [-7.693, 14.959, -3.846], [0.0, 4.08, -3.846], [-5.77, 13.599, -3.846], [-1.923, 8.159, -3.846], [-5.77, 8.159, -3.846], [-9.616, 13.599, -3.846], [-1.923, 2.72, -3.846], [-5.77, 12.239, -1.923], [-1.923, 6.8, -1.923], [-5.77, 6.8, -1.923], [-9.616, 12.239, -1.923], [1.923, 6.8, -1.923], [-7.693, 10.879, -1.923], [-3.846, 5.44, -1.923], [-3.846, 10.879, -1.923], [-11.539, 10.879, -1.923], [0.0, 5.44, -1.923], [-7.693, 9.519, 0.0], [-3.846, 4.08, 0.0], [-3.846, 9.519, 0.0], [-7.693, 14.959, 0.0], [0.0, 4.08, 0.0], [-5.77, 13.599, 0.0], [-1.923, 8.159, 0.0], [-5.77, 8.159, 0.0], [-9.616, 13.599, 0.0], [-1.923, 2.72, 0.0], [-5.77, 12.239, 1.923], [-1.923, 6.8, 1.923], [-5.77, 6.8, 1.923], [-9.616, 12.239, 1.923], [1.923, 6.8, 1.923], [-7.693, 10.879, 1.923], [-3.846, 5.44, 1.923], [-3.846, 10.879, 1.923], [-11.539, 10.879, 1.923], [0.0, 5.44, 1.923], [-7.693, 9.519, 3.846], [-3.846, 4.08, 3.846], [-3.846, 9.519, 3.846], [-7.693, 14.959, 3.846], [0.0, 4.08, 3.846], [-5.77, 13.599, 3.846], [-1.923, 8.159, 3.846], [-5.77, 8.159, 3.846], [-9.616, 13.599, 3.846], [-1.923, 2.72, 3.846], [-5.772, 12.236, 5.759], [-1.917, 6.805, 5.767], [-5.766, 6.804, 5.778], [-9.621, 12.234, 5.756], [1.92, 6.796, 5.765], [-7.696, 10.877, 5.774], [-3.84, 5.442, 5.766], [-3.842, 10.876, 5.772], [-11.548, 10.875, 5.782], [-0.006, 5.433, 5.783], [-5.79, 13.617, 7.656], [1.907, 2.722, 7.664], [-3.822, 4.084, 7.689], [-7.707, 9.508, 7.691], [-1.9, 8.165, 7.69], [-3.837, 9.515, 7.694], [-5.775, 8.169, 7.702], [-1.919, 2.697, 7.697], [-7.71, 14.965, 7.72], [-0.007, 4.075, 7.72], [-5.799, 12.239, 9.534], [-9.643, 12.238, 9.564], [-3.833, 5.498, 9.573], [-7.718, 10.886, 9.59], [-3.871, 10.918, 9.579], [-1.873, 6.788, 9.6], [-5.778, 6.834, 9.634], [1.934, 6.763, 9.617], [3.854, 5.392, 9.701], [0.024, 5.392, 9.689], [-1.91, 8.341, 11.351], [1.909, 2.716, 11.482], [-3.926, 9.526, 11.456], [-1.971, 2.809, 11.439], [-5.943, 13.265, 11.625], [-3.859, 4.255, 11.556], [-7.662, 14.884, 11.648], [-0.026, 4.094, 11.697], [-5.61, 7.84, 11.765], [-7.589, 10.109, 11.818], [-7.807, 8.074, 12.914], [-4.482, 6.107, 13.046], [-6.448, 11.614, 13.263], [-9.277, 11.618, 13.205], [-3.219, 10.919, 13.535], [1.912, 6.643, 13.518], [-2.155, 7.414, 13.703], [-7.774, 15.708, 13.867], [-0.389, 5.352, 13.715], [-6.169, 9.3, 14.819], [-2.848, 4.456, 14.371], [-6.264, 13.741, 14.899], [1.151, 3.634, 15.047], [0.335, 7.627, 15.546], [0.058, 1.441, 16.036], [-3.599, 9.133, 15.505], [-7.453, 11.274, 16.059], [-3.119, 4.91, 17.017], [0.789, 3.803, 17.784], [-6.79, 6.774, 17.979], [-6.789, 13.557, 17.718], [3.279, 4.909, 17.677], [-4.259, 7.29, 17.268], [-8.164, 9.16, 17.671], [-0.701, 6.087, 17.428], [-1.764, 2.726, 17.683], [-9.268, 12.372, 17.806], [-1.838, 9.723, 17.488], [-5.432, 11.274, 17.974], [-2.266, 7.474, 19.14], [1.378, 6.279, 19.49], [-6.408, 9.46, 19.661], [-10.119, 10.41, 19.556], [-3.031, 5.436, 20.989], [0.653, 3.919, 20.547], [-6.642, 6.928, 20.66], [-5.304, 11.644, 21.966], [-1.704, 10.054, 21.489], [-1.762, 3.186, 21.43], [-4.121, 9.537, 23.139], [-9.536, 12.654, 21.562], [-0.422, 7.622, 21.249], [-0.527, 0.872, 21.498], [-3.973, 8.78, 20.668], [-8.287, 10.324, 21.579], [-4.255, 6.72, 23.066], [-1.358, 5.938, 23.162], [-5.428, 13.88, 23.375], [-9.029, 15.167, 22.957], [-1.806, 10.231, 24.303], [-1.813, 3.405, 24.164], [-5.496, 12.159, 25.504], [-9.475, 12.932, 24.357], [-4.029, 9.754, 25.848], [-0.405, 8.01, 24.894], [-7.928, 11.106, 25.573], [-0.43, 1.11, 24.456]]}}], "notes_on_the_results": {"notes": ["in 1 of its 2 cells the two crystals have mixed, so the interface isn't abrupt: the barrier there is that of the mixed layer found, and not of the contact's own crystal and face, and the interface energy includes the heat of that reaction, as far as this thin cell and short search let it go", "the search could add or remove atoms at the chemical potentials given, as if from a reservoir, and the interface energy includes what that gained; had the two crystals been their only source, with pure elements left over, the same cells would give 0.67 J/m², or less if those elements reacted in turn"]}, "run_times": ["structure search with the learned potential PET-MAD, 2 runs (159 to 209 atoms): 425 to 587 s each on 16 vCPUs (Intel Xeon).", "r²SCAN relaxation in our DFT code, 2 runs (159 to 209 atoms): 311 to 478 s each on 16 vCPUs (AMD EPYC, Intel Xeon).", "r²SCAN single point in our DFT code (159 atoms): 1,277 s on 16 vCPUs (AMD EPYC).", "r²SCAN single point in our DFT code (209 atoms): 561 s on 16 vCPUs (AMD EPYC)."]}